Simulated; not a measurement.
{"formula": "PdAu2Sn4", "space_group": "C2/m", "property": "electric field gradients and quadrupole couplings", "method": {"name": "r²SCAN", "program": "our DFT code", "known_error": "These runs use's own PAW data, which differ from the ground state's."}, "notes": ["The gradients are for atoms at rest. Vzz is the tensor's principal value of largest size. A coupling is the size of eQVzz/h, for the isotope's tabulated quadrupole moment Q (Stone, IAEA, INDC(NDS)-0833, 2021). A site's number counts its element's sites in the structure's order.", "Spin–orbit coupling is left out, which can move the gradients at and beside Au and Sn. In our tests it moved some heavy elements' by next to nothing, and Bi's in Bi₂Se₃ by over half."], "caution": "Some of these results are doubtful; see the notes after them.", "values": {"sites": {"Pd": {"Vzz_1e21_V_per_m2": -3.38, "asymmetry": 0.37, "isotope": "105Pd", "quadrupole_coupling_size_MHz": 54.0, "highest_NQR_line_MHz": 15.8}, "Au": {"Vzz_1e21_V_per_m2": -11.8, "asymmetry": 0.53, "Vzz_axis": "towards a neighbouring Pd", "isotope": "197Au", "quadrupole_coupling_size_MHz": 156, "highest_NQR_line_MHz": 81.8}, "Sn1": {"Vzz_1e21_V_per_m2": 7.4, "asymmetry": 0.98}, "Sn2": {"Vzz_1e21_V_per_m2": 15.9, "asymmetry": 0.33}}}, "structure": {"cell": {"a": 12.945, "b": 4.21, "c": 6.879, "beta": 120.64}, "sites": [["Pd", "2a", 0, 0, 0], ["Au", "4i", 0.259, 0, 0.2744], ["Sn", "4i", 0.1046, 0, 0.4587], ["Sn", "4i", 0.3765, 0, 0.0349]], "relaxed_in": "r²SCAN", "starting_structure": "a calculated one from the Alexandria database"}, "ground_state": {"method": "r²SCAN", "program": "our DFT code", "energy_above_hull_meV_per_atom": 0, "magnetic_order": "none"}, "notes_on_the_results": {"notes": ["By Löwdin's projections in our DFT code, Au's d orbitals hold 9.59 electrons, and dxy + dx²−y² − (dxz + dyz)/2 − dz² is 0.00, with z along the axis of Vzz. These counts move charge from anions to cations, so they compare only between sites with like neighbours, and to about 0.03 electron. A positive imbalance makes Vzz more positive, but uneven p orbitals, which aren't counted, often outweigh it.", "The gradient at Pd is what is left of large parts that cancel. In our repeats of gradients over 0.3 × 10²¹ V/m² that passed our other checks, our DFT code's and VASP's sizes differed by over a quarter at 3 of 36 sites of Pd.", "The gradient at Au is less sure than the known error says. Those of linear gold(I) were 11 to 38% too small, and those of square-planar gold(III) up to 1.9 mm/s off, most of all where the measured one is near zero.", "At Pd, Sn1 and Sn2, a coarser mesh of k-points may change the gradient by up to a quarter, or by 0.04 × 10²¹ V/m² where it is small.", "Where the asymmetry is near 1, Vzz's sign and axis say little."]}, "run_times": {"this_property": ["Our DFT code, r²SCAN single point with electric field gradients (7 atoms, 2,560 k-points): 75 s on 16 vCPUs (Intel Xeon).", "Our DFT code, r²SCAN single point with electric field gradients on a coarser k-mesh as a check (7 atoms, 1,250 k-points): 2.0 min on 4 vCPUs (Intel Xeon).", "Our DFT code, r²SCAN single point (7 atoms, 560 k-points): 12 s on 16 vCPUs (AMD EPYC).", "Together these used 31 vCPU-minutes."]}}